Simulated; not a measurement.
{"material": "amorphous SiO₂/largely crystalline HfO₂ with an oxide layer of 75% Zr and 25% Y", "family": "dipole layers between amorphous silica and largely crystalline hafnia", "design": {"dopant": "Y", "codopant": "Zr", "share": 75}, "added_cations_1e14_per_cm2": {"Y": 1.81, "Zr": 5.44}, "method": "Learned potentials made this structure. NEP89 quenched the two films, and PET-MAD relaxed them, and then, with every mass set to 25 u, melted the middle of the stack at 5000 K, held it at 3200 K for 4.5 ps, cooled it to 1400 K in 9 ps and then to 100 K, and relaxed it. r²SCAN at 500 eV (PAW, Γ point, dipole correction) then relaxed it for up to 12 steps, towards 0.12 eV/Å. Atoms tagged 0 stayed where the potentials put them, and those tagged 2 moved as one body. The undoped stacks' and crystalline oxides' values were calculated beforehand in the DFT code, with the same PAW files. A threshold shift is the vacuum step of a blank, which is the same stack with a layer of HfO₂, less this stack's.", "check_against_measurements": "This method missed its check: for six elements, differences between mean shifts were 0.32 V off, where 0.25 was allowed and predicting no change gives 0.44. That supports a large change's direction, and not its size. The other quantities are unchecked. Measured with Y alone, in other stacks: −0.14 V for 0.1 nm of its oxide, and −0.22 V for 0.7 nm (Zheng et al., IEEE Transactions on Electron Devices, 2022). No measured shift was compared for Zr.", "limits": "There is no silicon channel, gate metal or fixed charge, and the layer was put at the interface by hand. The potentials have no explicit long-range electrostatics. PET-MAD's energies favour large dipoles more than r²SCAN's do, so it probably exaggerates differences between layers. The slab's free faces can set its gap. The melt's height is fixed by an assumed volume for each oxide, which the added thickness mostly repeats.", "note": "This is one small glass. Its step scatters from glass to glass by 0.6 to 1.2 V, depending on the layer, so only the mean of many is a prediction. A state's shares are as the DFT code divides it among the atoms, and another division would give other shares.", "zero_of_the_shifts": "The blank only adds HfO₂ to HfO₂, which should shift nothing, yet its vacuum step lies 0.26 ± 0.05 V from that of the stack with no layer, for an unknown cause. So the zero of these shifts is unsure by about that much, and those from the blank were mostly more negative than the measured ones. This layer's mean shift is negative from the blank and positive from the stack with no layer, so the calculation doesn't show which way it moves a threshold.", "threshold_shift_of_all_cells_V": {"mean": -0.12, "standard_error": 0.061, "cells": 127, "mean_from_the_stack_with_no_layer": 0.141}, "r2SCAN": {"vacuum_step_hafnia_less_silica_eV": -2.049, "slab_gap_eV": 4.047, "highest_filled_state_shares": {"O": 0.96, "Si": 0.04, "Hf": 0.0, "Zr": 0.0, "Y": 0.0}, "lowest_empty_state_shares": {"O": 0.39, "Si": 0.0, "Hf": 0.6, "Zr": 0.01, "Y": 0.0}, "threshold_shift_V": 0.529, "largest_force_left_eV_per_angstrom": 0.114, "dopants": {"Y": {"effective_coordination_number": 5.18, "oxygen_bond_angstrom": 2.273, "share_of_its_oxygens_on_Si": 0.36, "share_of_its_oxygens_on_Hf": 0.45}, "Zr": {"effective_coordination_number": 5.21, "oxygen_bond_angstrom": 2.075, "share_of_its_oxygens_on_Si": 0.3, "share_of_its_oxygens_on_Hf": 0.63}}, "Si_O_Si_bridges": 43, "oxygens_on_one_Si": 10, "O_O_bonds": 0}, "structure_from_the_learned_potentials": {"cell_angstrom": [10.5, 10.5, 29.0], "elements": "O Si O Si O O O Si O O Si Si O O Si Si O Si O Si O O O O O O Si O O Si Si O Si O O O O O O O O O Si O Si Si Si Si O O O O O O O O Si Si O O O O Si Si O O Si O O O O Si O O Hf O Hf O O O O O O O Hf Hf O Hf O O O O O O O O O O O Hf O Hf O O O Hf Hf O Hf O Hf O O O O Hf O O O O O Hf Hf Hf O Hf O Hf O O O O O Hf Hf O Hf Hf Hf O Hf O Hf O O O Zr Zr O O Zr O Y O O Y O O O O Zr Zr O O Zr O O", "tags": "10011010111001110001011000111001110010000001100101111000100010110011111012112111111111122212211122222221211122212221212122211111222121122221112211111111111111111111111", "positions_angstrom": [[6.108, 1.38, 14.618], [8.084, 5.656, 6.495], [2.458, 1.23, 7.691], [0.068, 0.982, 11.572], [4.039, 6.097, 9.808], [4.621, 7.228, 5.4], [2.464, 3.256, 9.674], [8.967, 0.831, 7.08], [5.295, 8.363, 10.323], [7.495, 9.312, 10.815], [3.05, 3.544, 11.124], [7.81, 8.662, 6.697], [7.625, 8.585, 8.33], [8.67, 7.021, 10.609], [3.073, 6.347, 11.083], [6.518, 9.109, 9.49], [8.011, 5.58, 8.124], [2.859, 3.557, 5.662], [8.404, 7.239, 6.168], [8.053, 8.034, 11.728], [5.014, 1.647, 7.138], [8.866, 8.345, 13.142], [9.557, 2.219, 11.374], [6.356, 9.006, 6.065], [0.539, 3.223, 7.86], [4.599, 8.04, 7.864], [5.825, 2.664, 11.159], [9.109, 4.507, 10.215], [6.694, 7.282, 12.257], [5.016, 5.669, 5.814], [3.93, 6.607, 8.29], [5.232, 1.597, 12.244], [1.228, 7.39, 9.104], [2.501, 4.974, 11.706], [9.648, 1.973, 6.131], [4.716, 5.544, 7.392], [1.138, 0.969, 10.257], [10.43, 6.488, 8.848], [6.643, 5.344, 5.73], [5.637, 10.237, 8.653], [2.336, 6.854, 8.048], [2.965, 3.714, 7.274], [6.07, 1.26, 8.285], [7.198, 3.315, 11.645], [5.291, 8.008, 11.918], [10.417, 3.417, 6.341], [4.815, 8.59, 6.334], [9.086, 8.046, 14.772], [9.85, 0.458, 8.374], [9.957, 10.043, 10.971], [9.738, 4.35, 16.963], [2.546, 2.396, 12.085], [1.816, 7.24, 10.622], [3.967, 4.629, 5.067], [7.546, 1.38, 7.638], [0.984, 8.976, 8.939], [4.774, 1.722, 13.8], [3.644, 0.997, 6.549], [3.87, 9.921, 6.119], [9.304, 4.615, 6.11], [4.65, 3.765, 11.075], [1.226, 3.705, 5.359], [9.009, 5.913, 9.438], [8.8, 3.644, 11.572], [8.76, 9.914, 6.292], [3.258, 1.998, 5.303], [0.249, 10.286, 9.525], [5.024, 9.174, 12.999], [6.008, 2.08, 9.662], [9.231, 4.397, 12.905], [8.084, 6.832, 15.247], [2.073, 2.758, 8.226], [5.086, 2.097, 17.056], [3.252, 9.037, 22.111], [10.401, 0.483, 16.444], [8.46, 5.239, 19.964], [1.5, 7.923, 22.396], [1.491, 7.357, 20.287], [6.719, 9.939, 18.251], [10.126, 10.187, 18.278], [10.342, 2.222, 18.151], [8.478, 7.737, 20.145], [5.014, 2.53, 20.071], [1.697, 5.52, 16.571], [3.36, 1.32, 19.82], [3.304, 6.528, 19.728], [6.801, 4.692, 18.145], [10.251, 0.01, 23.499], [8.499, 4.107, 23.925], [4.998, 4.107, 23.933], [10.19, 7.463, 18.028], [8.502, 1.301, 23.874], [1.502, 9.361, 23.923], [5.031, 7.767, 20.134], [7.462, 2.124, 18.117], [0.264, 4.609, 19.302], [10.25, 9.037, 22.11], [8.499, 9.359, 23.925], [5.0, 6.55, 23.876], [3.252, 5.257, 23.501], [10.247, 1.26, 21.915], [3.252, 0.006, 23.502], [1.497, 6.551, 23.868], [8.61, 2.446, 20.284], [1.496, 1.303, 23.872], [10.123, 1.108, 19.806], [10.206, 6.457, 19.792], [6.829, 7.332, 17.946], [6.75, 0.008, 23.502], [3.253, 3.787, 22.11], [8.498, 2.672, 22.399], [8.437, 10.361, 20.043], [6.746, 3.788, 22.112], [3.252, 1.26, 21.919], [5.001, 9.358, 23.929], [1.334, 7.653, 16.545], [6.745, 6.511, 21.92], [2.678, 7.473, 14.986], [6.748, 9.039, 22.109], [2.922, 2.521, 18.121], [10.25, 6.509, 21.915], [8.499, 7.922, 22.399], [6.749, 5.256, 23.503], [1.242, 3.9, 17.73], [4.667, 4.918, 16.607], [8.708, 3.746, 18.587], [2.833, 4.82, 18.814], [4.784, 9.114, 18.479], [1.503, 4.109, 23.925], [3.251, 6.51, 21.918], [5.004, 1.301, 23.878], [3.262, 7.684, 18.076], [8.501, 6.548, 23.869], [4.653, 3.864, 18.314], [6.728, 6.246, 19.703], [10.251, 3.785, 22.11], [5.0, 7.92, 22.4], [1.502, 2.671, 22.398], [10.251, 5.257, 23.498], [1.531, 1.791, 16.031], [6.792, 0.988, 19.707], [4.995, 10.487, 20.007], [4.999, 2.67, 22.402], [6.749, 1.262, 21.918], [1.469, 9.624, 16.235], [8.913, 1.57, 15.715], [1.876, 2.261, 13.928], [6.539, 5.916, 16.272], [0.541, 0.957, 13.118], [1.475, 1.886, 20.319], [3.422, 0.972, 16.597], [1.328, 4.088, 14.376], [9.728, 4.994, 14.847], [5.261, 6.96, 15.082], [3.135, 10.439, 18.383], [3.251, 5.277, 14.926], [9.108, 9.279, 15.86], [3.571, 0.691, 14.407], [7.35, 4.206, 15.5], [3.984, 3.117, 14.253], [7.102, 2.29, 16.031], [4.267, 8.637, 14.76], [5.004, 5.255, 19.845], [4.006, 7.014, 12.229], [8.486, 8.909, 18.435], [4.605, 9.674, 16.453], [0.007, 7.228, 15.004]]}, "structure_after_r2SCAN": {"cell_angstrom": [10.5, 10.5, 29.0], "elements": "O Si O Si O O O Si O O Si Si O O Si Si O Si O Si O O O O O O Si O O Si Si O Si O O O O O O O O O Si O Si Si Si Si O O O O O O O O Si Si O O O O Si Si O O Si O O O O Si O O Hf O Hf O O O O O O O Hf Hf O Hf O O O O O O O O O O O Hf O Hf O O O Hf Hf O Hf O Hf O O O O Hf O O O O O Hf Hf Hf O Hf O Hf O O O O O Hf Hf O Hf Hf Hf O Hf O Hf O O O Zr Zr O O Zr O Y O O Y O O O O Zr Zr O O Zr O O", "tags": "10011010111001110001011000111001110010000001100101111000100010110011111012112111111111122212211122222221211122212221212122211111222121122221112211111111111111111111111", "positions_angstrom": [[6.187, 1.146, 14.422], [8.084, 5.656, 6.495], [2.458, 1.23, 7.691], [0.028, 0.922, 11.541], [4.02, 6.056, 9.798], [4.621, 7.228, 5.4], [2.455, 3.302, 9.662], [8.967, 0.831, 7.08], [5.324, 8.276, 10.236], [7.474, 9.28, 10.813], [3.078, 3.529, 11.103], [7.81, 8.662, 6.697], [7.625, 8.585, 8.33], [8.696, 6.98, 10.588], [3.069, 6.325, 11.075], [6.524, 9.097, 9.465], [8.011, 5.58, 8.124], [2.859, 3.557, 5.662], [8.404, 7.239, 6.168], [8.064, 7.991, 11.687], [5.014, 1.647, 7.138], [8.862, 8.31, 13.101], [9.502, 2.143, 11.351], [6.356, 9.006, 6.065], [0.539, 3.223, 7.86], [4.599, 8.04, 7.864], [5.854, 2.679, 11.1], [9.143, 4.447, 10.134], [6.721, 7.18, 12.179], [5.016, 5.669, 5.814], [3.93, 6.607, 8.29], [5.29, 1.516, 12.083], [1.227, 7.388, 9.1], [2.548, 4.948, 11.749], [9.648, 1.973, 6.131], [4.716, 5.544, 7.392], [1.113, 0.953, 10.249], [10.43, 6.488, 8.848], [6.643, 5.344, 5.73], [5.637, 10.237, 8.653], [2.336, 6.854, 8.048], [2.965, 3.714, 7.274], [6.07, 1.26, 8.285], [7.21, 3.345, 11.608], [5.348, 7.943, 11.822], [10.417, 3.417, 6.341], [4.815, 8.59, 6.334], [9.139, 7.911, 14.687], [9.85, 0.458, 8.374], [9.929, 9.994, 10.932], [9.876, 4.089, 16.718], [2.606, 2.311, 11.985], [1.806, 7.209, 10.622], [3.967, 4.629, 5.067], [7.546, 1.38, 7.638], [0.984, 8.976, 8.939], [4.847, 1.543, 13.641], [3.644, 0.997, 6.549], [3.87, 9.921, 6.119], [9.304, 4.615, 6.11], [4.674, 3.775, 11.09], [1.226, 3.705, 5.359], [9.023, 5.882, 9.415], [8.817, 3.606, 11.491], [8.76, 9.914, 6.292], [3.258, 1.998, 5.303], [0.239, 10.273, 9.509], [5.131, 9.144, 12.864], [6.023, 2.153, 9.597], [9.323, 4.378, 12.774], [8.187, 6.647, 15.113], [2.073, 2.758, 8.226], [5.26, 1.886, 16.851], [3.402, 8.773, 21.844], [10.562, 0.362, 16.297], [8.59, 5.018, 19.711], [1.65, 7.659, 22.129], [1.624, 7.116, 20.023], [6.866, 9.764, 17.959], [10.34, 9.937, 18.087], [10.487, 1.963, 17.893], [8.616, 7.506, 19.867], [5.18, 2.296, 19.828], [1.777, 5.373, 16.375], [3.517, 1.091, 19.564], [3.438, 6.314, 19.463], [6.933, 4.507, 17.903], [10.4, -0.254, 23.232], [8.649, 3.844, 23.658], [5.148, 3.843, 23.665], [10.311, 7.227, 17.777], [8.652, 1.038, 23.607], [1.652, 9.098, 23.656], [5.162, 7.544, 19.893], [7.615, 1.934, 17.85], [0.379, 4.366, 19.03], [10.399, 8.773, 21.842], [8.648, 9.095, 23.658], [5.149, 6.286, 23.608], [3.401, 4.993, 23.234], [10.397, 0.996, 21.647], [3.402, -0.258, 23.234], [1.647, 6.287, 23.601], [8.759, 2.214, 20.023], [1.646, 1.039, 23.604], [10.272, 0.869, 19.561], [10.329, 6.222, 19.53], [6.841, 7.16, 17.708], [6.9, -0.256, 23.234], [3.402, 3.524, 21.843], [8.648, 2.408, 22.132], [8.571, 10.14, 19.754], [6.896, 3.524, 21.844], [3.402, 0.996, 21.652], [5.15, 9.094, 23.661], [1.46, 7.502, 16.36], [6.894, 6.247, 21.652], [2.74, 7.286, 14.784], [6.897, 8.775, 21.842], [3.097, 2.316, 17.905], [10.399, 6.246, 21.648], [8.648, 7.659, 22.132], [6.898, 4.992, 23.236], [1.392, 3.688, 17.46], [4.75, 4.719, 16.389], [8.846, 3.534, 18.342], [2.955, 4.609, 18.568], [4.971, 8.88, 18.218], [1.652, 3.845, 23.658], [3.401, 6.247, 21.65], [5.153, 1.037, 23.61], [3.393, 7.479, 17.818], [8.651, 6.284, 23.602], [4.793, 3.66, 18.085], [6.859, 6.036, 19.443], [10.401, 3.522, 21.843], [5.15, 7.656, 22.133], [1.651, 2.408, 22.13], [10.401, 4.993, 23.231], [1.681, 1.668, 15.907], [6.933, 0.774, 19.422], [5.158, 10.251, 19.743], [5.149, 2.406, 22.134], [6.898, 0.998, 21.65], [1.565, 9.478, 15.986], [9.054, 1.337, 15.465], [1.949, 2.106, 13.813], [6.604, 5.716, 16.043], [0.545, 0.864, 13.065], [1.626, 1.663, 20.058], [3.6, 0.796, 16.391], [1.426, 3.931, 14.247], [9.862, 4.911, 14.697], [5.333, 6.8, 14.876], [3.289, 10.22, 18.137], [3.338, 5.131, 14.716], [9.118, 9.069, 15.861], [3.634, 0.512, 14.212], [7.445, 4.01, 15.278], [4.075, 2.923, 14.153], [7.256, 2.08, 15.771], [4.317, 8.472, 14.55], [5.134, 5.042, 19.601], [4.03, 7.009, 12.191], [8.636, 8.718, 18.132], [4.731, 9.483, 16.218], [0.088, 7.144, 14.833]]}, "run_times": ["melt and quench of 2 cells with the learned potential PET-MAD, 64 runs (167 atoms): 2,131 to 6,857 s each on 4 vCPUs (AMD EPYC, Intel Xeon).", "r²SCAN relaxation, 127 runs (167 atoms): 118 to 1,053 s each on 16 vCPUs (AMD EPYC, Intel Xeon).", "HSE06 single point, 4 runs (167 atoms): 379 to 1,100 s each on 16 vCPUs (AMD EPYC)."]}